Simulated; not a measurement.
{"formula": "KMnTiCl6", "space_group": "C2/c", "property": "refractive index and optical absorption", "method": {"name": "r²SCAN+U+rVV10 by independent particles, moved to HSE06's gap, without excitons, local fields, phonons or spin–orbit coupling", "program": "dft", "known_error": "We have no test on magnets, and in our tests on 54 other crystals with direct gaps over 1.2 eV, it missed the refractive index measured below the gap by 3% on average."}, "notes": ["In a magnet one shift for all transitions is crude, and those within an ion's own shell, which colour many such crystals, are missing.", "The onsets share the error of HSE06's gap. In our tests on 44 magnetic insulators of 3d metals, HSE06 missed the measured gap, mostly an edge of absorption, by 0.7 eV on average, and was usually too wide.", "Coordinates of k are in the reciprocal axes of the conventional cell.", "The remaining notes are on the crystal's structure and ground state.", "The crystal's structure is within 0.1 Å of space group P-31c.", "In our tests on five chlorides and bromides, the gap in r²SCAN with a U was up to 1.5 eV too narrow.", "r²SCAN+U+rVV10 can choose the wrong magnetic order, or give one to a crystal that really has none.", "With a U, an order of the d orbitals can distort a crystal far more than it really does."], "caution": "Some of these results are doubtful; see the notes after them.", "values": {"refractive_index_at_long_wavelengths": 1.74, "electronic_permittivity": 3.02, "refractive_index_at_589_nm": 1.77, "refractive_index_at_589_nm_by_polarisation": {"at 22° from c": 1.75, "at 23° from a": 1.78, "along b": 1.79}, "birefringence_at_long_wavelengths": 0.029, "birefringence_at_589_nm": 0.038, "abbe_number": null, "onset_of_direct_absorption_at_1_per_μm_eV": 2.97, "onset_above_band_gap_eV": 0.26, "onset_of_direct_absorption_at_10_per_μm_eV": 4.79, "direct_absorption_at_589_nm_per_μm": 0, "efficiency_of_an_ideal_solar_cell_0.5_μm_thick_by_direct_absorption_percent": 2.6}, "structure": {"cell": {"a": 6.489, "b": 11.209, "c": 13.303, "beta": 90.24}, "sites": [["K", "4a", 0, 0, 0], ["Mn", "4e", 0, 0.3293, 0.25], ["Ti", "4e", 0, 0.6657, 0.25], ["Cl", "8f", 0.1291, 0.4963, 0.8551], ["Cl", "8f", 0.176, 0.189, 0.8554], ["Cl", "8f", 0.1947, 0.1832, 0.3577]], "relaxed_in": "r²SCAN+U+rVV10 (U = 1.7 eV on Mn and 1.4 eV on Ti)", "starting_structure": "a calculated one from the Alexandria database"}, "ground_state": {"method": "r²SCAN+U+rVV10", "program": "dft", "energy_above_hull_meV_per_atom": 9, "magnetic_order": "ferromagnetic", "kind_of_order_is_decided_in_this_method": false}, "notes_on_the_results": {"notes": ["Every transition is moved up by 1.01 eV, which makes the least direct gap 2.72 eV, as in HSE06. That is also its band gap.", "The transition across r²SCAN+U+rVV10's least direct gap, at a point near k = (0.49, 0.03, 0.43), is forbidden or nearly so: its Kane energy 2|p|²/m is under 0.01 eV. No transition at that point up to 3.0 eV higher has a mean Kane energy of 1 eV.", "Some polarisation reaches 1 per μm at 2.91 eV, but from 3.05 to 3.64 eV none does, and only at 3.71 eV do they all. The first polarisation lies along b and the last at 17° from c, 90° apart. In between, the strongest absorption falls back to 0.00 per μm, at 3.31 eV.", "Up to 10 eV, the mean ε₂, smoothed by 0.1 eV, has peaks of 0.37 at 3.8 eV, 1.3 at 6.1 eV, 3.0 at 7.0 eV and 2.7 at 8.5 eV.", "The mean index rises by 0.0312 from 656 to 486 nm, for an Abbe number of 24.8, which doesn't count, since the crystal absorbs at or near those wavelengths.", "Sunlight (AM1.5G) offers 3.8 mA/cm² above the band gap of 2.72 eV, of which a film 500 nm thick on a mirror, with no reflection at its front, absorbs 1.2. With only the radiative loss of a perfect absorber with that gap, a film's efficiency would be 2.6%.", "A weaker band lies below the main absorption, and the onset at 1 per μm may be either's.", "The remaining notes are on the crystal's structure and ground state.", "The crystal's relaxation began in space group P-31c with 18 atoms in the primitive cell, and didn't keep that symmetry.", "The magnetic order is undecided, since the lowest states are too close to rank with confidence."]}, "run_times": {"this_property": ["HSE06 single point with band energies (18 atoms, 24 k-points, bands at 4 k-points, spin-polarised): 55 s on 32 vCPUs (Intel Xeon).", "r²SCAN+U+rVV10 single point with independent-particle optics (18 atoms, 96 k-points, 48-point k-mesh for the optics, 191 bands, k·p interpolation between the k-points, spin-polarised): 76 s on 16 vCPUs (Intel Xeon).", "r²SCAN+U+rVV10 single point with independent-particle optics (18 atoms, 96 k-points, 1 k-point for the optics, 53 empty bands, spin-polarised): 77 s on 16 vCPUs (Intel Xeon).", "Together these used 70 vCPU-minutes."]}}